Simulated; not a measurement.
{"formula": "YTiIr2Ga", "space_group": "I-4m2", "property": "relaxed structure and formation energy", "method": {"name": "r²SCAN", "program": "dft", "known_error": "On alloys and other crystals with few anions or none in our tests, it missed measured formation enthalpies by 0.05 eV per atom and volumes by 1.5% on average. Its competing phases and elements may have used any of our builds. Put on one zero, their energies agreed within 0.13 meV per atom in nine of ten, but about one magnetic run in fifty ended in another state."}, "notes": ["A learned potential took the relaxation's first steps, and DFT finished it. No distortion of lower symmetry was looked for, except any that an order of spins or orbitals brings, so the crystal may be unstable against one.", "The values with spin–orbit coupling rest on a further run, with no atom moved. All the others leave it out.", "The hull is built from a list of measured and predicted phases of these elements, in the same method. Most of those were relaxed by a learned potential and then loosely by DFT, which in a few left the potential's cell as it was.", "In our tests the cohesive energies of 22 transition metals missed by 0.4 eV per atom on average, and a compound carries its elements' errors in proportion.", "The states at the Fermi level are averaged over about 0.1 eV.", "Our list of phases has no other structure of this formula, so none was compared."], "values": {"formation_energy_eV_per_atom": -0.891, "energy_above_hull_meV_per_atom": 58, "cohesive_energy_eV_per_atom": 6.07, "band_gap_eV": 0.0, "states_at_fermi_level_per_eV_per_atom": 0.61, "unenhanced_sommerfeld_coefficient_mJ_per_K2_per_mol_of_atoms": 1.45, "density_g_per_cm3": 10.7, "volume_Å3_per_atom": 18.35, "magnetic_order": "none", "formation_energy_with_spin_orbit_eV_per_atom": -0.885, "band_gap_with_spin_orbit_eV": 0.0, "states_at_fermi_level_with_spin_orbit_per_eV_per_atom": 0.59, "dimensions_of_bonding": 3, "is_polar": false, "nearest_neighbours_Å": {"Ir–Ga": 2.55, "Ti–Ir": 2.55, "Y–Ir": 3.1}, "neighbours": {"Y": "8 Ir at 3.10 Å, 4 Ti at 3.52 Å and 4 Ga at 3.52 Å", "Ti": "4 Ir at 2.55 Å, 4 Ga at 2.81 Å and 4 Y at 3.52 Å", "Ir": "2 Ti at 2.55 Å, 2 Ga at 2.55 Å, 1 Ir at 2.60 Å and 4 Y at 3.10 Å", "Ga": "4 Ir at 2.55 Å, 4 Ti at 2.81 Å and 4 Y at 3.52 Å"}, "shortest_distances_of_other_pairs_Å": {"Y–Y": 3.98, "Ti–Ti": 3.98, "Ga–Ga": 3.98}, "lowest_mixture_of_other_formulas": [{"formula": "YIrGa", "space_group": "Pnma", "share_of_atoms": 0.6, "formation_energy_eV_per_atom": -0.944, "structure_is_from": "the Materials Project"}, {"formula": "TiIr", "space_group": "Cmmm", "share_of_atoms": 0.4, "formation_energy_eV_per_atom": -0.957, "structure_is_from": "OQMD"}], "energy_above_that_mixture_meV_per_atom": 58}, "structure": {"cell": {"a": 3.978, "c": 11.594}, "sites": [["Y", "2a", 0, 0, 0], ["Ti", "2c", 0, 0.5, 0.25], ["Ir", "4e", 0, 0, 0.3878], ["Ga", "2d", 0, 0.5, 0.75]], "relaxed_in": "r²SCAN", "before_relaxation": {"source": "a calculated one from the Alexandria database", "space_group": "I-4m2", "cell": {"a": 3.998, "c": 11.692}, "sites": [["Y", "2a", 0, 0, 0], ["Ti", "2c", 0, 0.5, 0.25], ["Ir", "4e", 0, 0, 0.388], ["Ga", "2d", 0, 0.5, 0.75]]}}, "notes_on_the_results": {"notes": ["The formation energy is relative to hcp Y (ferromagnetic in r²SCAN, unlike the real metal; the moments lower that metal by about 40 meV per Y atom), ω-Ti (lower in r²SCAN than its usual form), fcc Ir and α-Ga.", "No lower state came from starting with parallel or opposed spins."]}, "run_times": {"relaxation_and_ground_state": ["The learned potential PET-MAD, first guess at the structure, which DFT may not use (5 atoms): 13 s on 4 vCPUs (AMD EPYC).", "r²SCAN single point, 10 runs: from 6 s (5 atoms, 400 k-points, light settings) to 28 s (10 atoms, 200 k-points, spin-polarised, light settings) on 4 vCPUs (Intel Xeon), summing to 2.1 min.", "r²SCAN single point (10 atoms, 288 k-points, spin-polarised, light settings): 36 s on 16 vCPUs (Intel Xeon).", "r²SCAN relaxation (5 atoms, 400 k-points, 5 steps): 12 s on 4 vCPUs (Intel Xeon).", "r²SCAN single point with band energies (5 atoms, 512 k-points, bands at 210 k-points): 19 s on 4 vCPUs (Intel Xeon).", "r²SCAN single point with density of states (5 atoms, 243 k-points, 1,944-point k-mesh for the density of states): 15 s on 4 vCPUs (Intel Xeon).", "r²SCAN+SOC single point with density of states (5 atoms, 243 k-points, 1,944-point k-mesh for the density of states): 22 s on 16 vCPUs (Intel Xeon).", "Together these used 28 vCPU-minutes."]}}